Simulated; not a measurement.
{"material": "amorphous Ga₂O₃", "defect": "Fe in place of Ga", "method": "These results are calculated by density functional theory, in the hybrid HSE06 unless a key names another functional. The film is modelled by 6 periodic cells, with no surface, which were chosen from 8 for a low energy and a wide gap. First the learned potential PET-MAD-S 1.6 quenched them from the melt at about 50 K/ps, with springs to keep hot anions from pairing. r²SCAN then aged each by keeping whichever of over 100 local disturbances lowered it, and r²SCAN+rVV10 relaxed it to zero stress. Plain r²SCAN then relaxed its atoms once more. Each site is a random Ga atom of a cell. The film only relaxes about the defect, and isn't melted or annealed with it, so an impurity that was there during growth may be bonded otherwise. Our plane-wave PAW DFT code relaxed each charge at fixed volume and spin, first in r²SCAN (500 eV) from distorted starts and from the neighbouring charges' structures, and then in HSE06 (450 eV) from the best of those, at the k-point (¼, ¼, ¼), with Γ too for the band edges. Spin–orbit coupling and zero-point motion are left out. Charged cells have Kumagai and Oba's correction, and vertical levels that of Gake et al., both in our own code, with the film's dielectric constants from perturbation theory in r²SCAN, at Γ in one to three of its cells.", "known_error": "In our tests, mostly on vacancies, H and main-group guests in oxides and nitrides, a site's thermodynamic level in HSE06 moved by 0.05 eV in VASP at the same structures (root mean square), by 0.2 in a cell four times as large, and by 0.2 with 60% more starts, which moved a mean of six sites by 0.1. Most hardly moved, and a few by 1 eV or more. Those starts moved HSE06's vertical levels by 0.4 eV, and formation energies in both HSE06 and r²SCAN by 0.2, apart from two sites in Si₃N₄. Where we compared them, HSE06's gaps of such cells lay from about 1.5 eV under measured ones (SiO₂ and AlN) to about 1 over (Nb₂O₅), so whether a level near an edge is in a real film's gap isn't settled.", "check_against_measurements": "In HSE06, eleven vertical levels in amorphous oxides were 0.9 eV from measured absorption, photoemission and detrapping energies (root mean square), which misses our bar of 0.6, though an absorption also has the attraction that these leave out. The error in a change was 1.2 eV, against 2.1 for predicting none. HSE06's thermodynamic levels in two silicate glasses failed against redox potentials in melts: under 80% of pairs were in order, and changes were worse than predicting none. A melt compensates each charge and these cells don't, and the errors follow the defect's charge, by about 1 eV for each unit.", "definitions": "A level is the Fermi level at which two relaxed charges are equal in energy, whatever barrier lies between them. A vertical level keeps the atoms of its first charge, and has no attraction between electron and hole. Each method's edges are its own highest filled and lowest empty levels of the same cell with nothing added. They can be tail states, and they and the film's own traps can lie on the miscoordinated atoms that a fast quench leaves. U is the level at which a charge gains an electron less that at which it loses one. It is given only at sites where every carrier is on or beside the defect, and the spin on the Fe changes in both steps with no bond between anions made or broken, so its mean needn't be the difference of the mean levels. A carrier counts as spread if under about half of it lies in a sphere of 15 atoms' volume. So small a cell can't hold a shallow, hydrogen-like state. A state with no unpaired electron is spin-restricted. Each method has its own state of each charge, which is the lowest that it found, except that one with a spread carrier has to be 0.7 eV lower to count, and one with a carrier trapped elsewhere 0.5 eV. Charges that weren't tried can be lower, as the film itself can trap further carriers. A bond is any contact within 0.45 Å of the covalent radii's sum that no third atom bridges at over 80°. Formation energies have the Fermi level at the method's own valence edge, and exchange atoms with bcc Fe and α-Ga. They leave out what the glass itself gained, where undoing the defect shows a gain. If the Fe held all the change, its formal valence would be the charge plus 3. An atom's spin or share is that in its Voronoi cell.", "charges_tried": ["+1", "0", "−1", "−2"], "site": "3 of 6", "place_angstrom": [8.11, 8.37, 2.28], "bonds_of_the_Ga_that_was_there_in_r2scan": "O at 1.87, O at 1.87, O at 1.89, O at 1.92, O at 2.17 Å", "the_host_cells_atoms_by_number_of_bonds_in_r2scan": {"Ga": {"4": 22, "5": 18, "6": 2}, "O": {"2": 3, "3": 56, "4": 4}}, "structure_before_relaxing_made_from_the_r2scan_host": {"lattice_angstrom": [[10.806, -0.07, -0.035], [-0.07, 10.583, -0.112], [-0.035, -0.112, 10.745]], "positions_angstrom": {"Ga1": [9.25, 9.66, 7.67], "Ga2": [9.23, 6.94, 7.1], "Ga3": [9.33, 4.71, 9.43], "Ga4": [7.07, 9.95, 10.01], "Ga5": [5.19, 6.93, 9.35], "Ga6": [2.98, 9.05, 2.95], "Ga7": [3.52, 6.32, 3.69], "Ga8": [4.7, 2.98, 5.58], "Ga9": [5.3, 7.41, 1.64], "Ga10": [4.58, 8.32, 5.96], "Ga11": [6.98, 2.64, 0.25], "Ga12": [6.96, 1.22, 7.16], "Ga13": [1.47, 4.55, 2.58], "Ga14": [0.19, 9.32, 2.29], "Ga15": [6.44, 6.15, 4.71], "Ga16": [2.56, 6.43, 0.53], "Ga17": [10.35, 1.29, 6.19], "Ga18": [8.07, 5.56, 0.99], "Ga19": [10.37, 1.89, 3.12], "Ga20": [6.03, 4.12, 8.46], "Ga21": [1.74, 10.31, -0.12], "Ga22": [2.32, 7.9, 8.3], "Ga23": [1.24, 3.4, 8.19], "Ga24": [3.61, 5.46, 6.91], "Ga25": [7.68, 8.98, 5.11], "Ga26": [8.5, 3.92, 6.48], "Ga27": [1.06, 5.81, 5.72], "Ga28": [9.66, 6.29, 3.71], "Ga29": [7.96, 0.65, 2.39], "Ga30": [4.7, 3.48, 2.39], "Ga31": [4.65, 10.1, 8.8], "Ga32": [5.39, 0.29, 4.36], "Ga33": [7.47, 3.68, 3.42], "Ga34": [2.36, 1.11, 4.75], "Ga35": [1.15, 9.05, 5.66], "Ga36": [2.24, 0.47, 7.78], "Ga37": [9.81, 0.41, 0.25], "Ga38": [1.0, 3.13, 0.18], "Ga39": [4.85, 0.37, 1.41], "Ga40": [10.54, 7.56, 10.1], "Ga41": [3.93, 2.06, 10.05], "O42": [7.3, 3.02, 7.6], "O43": [4.03, 2.16, 1.29], "O44": [7.8, 7.31, 4.15], "O45": [8.97, 5.25, 7.72], "O46": [2.43, 10.4, 5.97], "O47": [5.88, 9.41, 5.22], "O48": [7.6, 4.71, 5.08], "O49": [1.52, 7.55, 6.65], "O50": [6.42, -0.01, 8.35], "O51": [4.71, 4.01, 7.12], "O52": [0.65, 1.14, 10.65], "O53": [0.64, 2.98, 2.08], "O54": [6.47, 5.82, 8.82], "O55": [2.88, 5.59, 5.24], "O56": [3.67, 0.01, 10.57], "O57": [6.49, 3.72, 1.75], "O58": [2.41, 3.07, 9.69], "O59": [0.94, 1.73, 7.51], "O60": [1.57, 7.26, 9.98], "O61": [0.52, 1.32, 4.57], "O62": [8.13, 8.39, 6.76], "O63": [10.63, 9.95, 6.46], "O64": [3.3, 4.61, 2.74], "O65": [6.13, 0.89, 2.8], "O66": [9.85, 7.72, 2.46], "O67": [3.65, 0.28, 3.68], "O68": [5.66, 8.67, 9.78], "O69": [8.1, 9.8, 3.56], "O70": [9.49, 6.14, 10.61], "O71": [8.54, 1.73, 0.84], "O72": [4.73, 9.13, 1.98], "O73": [5.32, 6.62, 6.1], "O74": [4.41, 6.54, 0.26], "O75": [7.93, 4.1, 10.45], "O76": [6.15, 0.88, 0.12], "O77": [3.61, 6.48, 8.43], "O78": [10.01, 7.96, 8.4], "O79": [10.68, 3.52, 9.43], "O80": [7.88, 9.71, 0.99], "O81": [1.64, 4.89, 7.27], "O82": [8.57, 0.55, 6.6], "O83": [5.33, 6.34, 3.2], "O84": [2.98, 2.71, 5.21], "O85": [10.66, 9.24, 0.26], "O86": [1.43, 5.0, 0.78], "O87": [1.9, 9.82, 1.63], "O88": [10.09, 0.29, 2.22], "O89": [3.86, 1.15, 8.33], "O90": [1.13, 9.03, 3.87], "O91": [0.55, 5.44, 3.86], "O92": [7.11, 7.12, 1.27], "O93": [5.56, 3.56, 4.05], "O94": [5.72, 1.45, 5.79], "O95": [3.53, 8.1, 4.49], "O96": [8.68, 5.05, 2.66], "O97": [2.68, 7.2, 2.23], "O98": [8.57, 2.17, 3.53], "O99": [9.99, 3.09, 6.06], "O100": [3.92, 8.87, 7.59], "O101": [8.78, 10.36, 9.31], "O102": [1.69, 9.66, 8.81], "O103": [5.48, 3.07, 9.85], "O104": [10.1, 6.5, 5.55], "Fe105": [8.11, 8.37, 2.28]}}, "gap_in_hse06_ev": 3.79, "gap_in_r2scan_ev": 2.62, "levels": [{"charges": "+1/0", "above_valence_edge_in_hse06_ev": 1.06, "below_conduction_edge_in_hse06_ev": 2.73, "above_valence_edge_in_r2scan_ev": 0.88}, {"charges": "0/−1", "above_valence_edge_in_hse06_ev": 3.28, "below_conduction_edge_in_hse06_ev": 0.51, "above_valence_edge_in_r2scan_ev": 2.7}, {"charges": "−1/−2", "above_valence_edge_in_hse06_ev": null, "below_conduction_edge_in_hse06_ev": null, "notes_on_hse06": ["Here there is no value, as a carrier is spread over the cell at charge −2."]}], "vertical_levels": [{"from_charge": "+1", "to_charge": "0", "above_valence_edge_in_hse06_ev": 2.48, "below_conduction_edge_in_hse06_ev": 1.31}, {"from_charge": "0", "to_charge": "+1", "above_valence_edge_in_hse06_ev": -0.21, "below_conduction_edge_in_hse06_ev": 4.0, "notes_on_hse06": ["Here it lies within the valence band."]}, {"from_charge": "0", "to_charge": "−1", "above_valence_edge_in_hse06_ev": 4.38, "below_conduction_edge_in_hse06_ev": -0.59, "notes_on_hse06": ["Here it lies within the conduction band."]}, {"from_charge": "−1", "to_charge": "0", "above_valence_edge_in_hse06_ev": 2.16, "below_conduction_edge_in_hse06_ev": 1.63}], "u_by_charge_in_hse06_ev": {"0": 2.22}, "states_in_hse06": [{"charge": "+1", "unpaired_electrons": 4, "carriers": "on or beside the defect", "lowest_of_the_charges_tried_at_fermi_levels": "below 1.06 eV", "formation_energy_in_r2scan_ev": 0.39, "correction_included_in_hse06_ev": 0.15, "bonds_of_the_added_Fe": "O at 1.78, O at 1.83, O at 1.86, O at 1.91, O at 1.94 Å", "atoms_with_most_spin": [{"atom": "Fe105", "spin": 3.49}, {"atom": "O66", "spin": 0.22, "from_the_added_atom_angstrom": 1.9, "bonds": "Ga at 1.90, Ga at 1.92, Fe at 1.94 Å"}], "unpaired_electrons_tried_in_either_method": [0, 2, 4], "starts": {"HSE06": 1, "r²SCAN": 10}, "largest_force_ev_per_angstrom": 0.025, "relaxed_positions_of_atoms_that_moved_over_0.15_angstrom": {"Ga1": [9.27, 9.53, 7.74], "Ga25": [7.74, 9.3, 5.29], "O44": [7.81, 7.47, 4.11], "O80": [7.81, 9.6, 1.15], "O82": [8.39, 0.36, 6.42], "O99": [9.85, 2.97, 6.03], "Fe105": [7.97, 8.4, 2.45]}}, {"charge": "0", "unpaired_electrons": 5, "carriers": "on or beside the defect", "lowest_of_the_charges_tried_at_fermi_levels": "above 1.06 eV and below 3.28 eV", "formation_energy_in_r2scan_ev": 1.27, "bonds_of_the_added_Fe": "O at 1.88, O at 1.89, O at 1.94, O at 1.96, O at 2.16 Å", "atoms_with_most_spin": [{"atom": "Fe105", "spin": 4.22}, {"atom": "O66", "spin": 0.18, "from_the_added_atom_angstrom": 1.9, "bonds": "Fe at 1.89, Ga at 1.90, Ga at 1.93 Å"}, {"atom": "O80", "spin": 0.18, "from_the_added_atom_angstrom": 1.9, "bonds": "Fe at 1.88, Ga at 1.93, Ga at 2.00 Å"}, {"atom": "O69", "spin": 0.14, "from_the_added_atom_angstrom": 2.0, "bonds": "Ga at 1.79, Ga at 1.93, Fe at 1.96 Å"}], "unpaired_electrons_tried_in_either_method": [1, 3, 5], "starts": {"HSE06": 1, "r²SCAN": 11}, "largest_force_ev_per_angstrom": 0.021}, {"charge": "−1", "unpaired_electrons": 4, "carriers": "on or beside the defect", "lowest_of_the_charges_tried_at_fermi_levels": "above 3.28 eV", "formation_energy_in_r2scan_ev": 3.97, "correction_included_in_hse06_ev": 0.13, "bonds_of_the_added_Fe": "O at 1.96, O at 2.00, O at 2.02, O at 2.03, O at 2.34 Å", "atoms_with_most_spin": [{"atom": "Fe105", "spin": 3.66}], "unpaired_electrons_tried_in_either_method": [0, 2, 4], "starts": {"HSE06": 1, "r²SCAN": 10}, "largest_force_ev_per_angstrom": 0.028, "relaxed_positions_of_atoms_that_moved_over_0.15_angstrom": {"O80": [7.93, 9.83, 0.89], "O92": [7.06, 7.07, 1.1]}}, {"charge": "−2", "unpaired_electrons": 5, "carriers": "some spread over the cell", "bonds_of_the_added_Fe": "O at 1.96, O at 1.99, O at 2.01, O at 2.03, O at 2.34 Å", "atoms_with_most_spin": [{"atom": "Fe105", "spin": 3.66}], "other_minima": [{"uncorrected_energy_over_this_in_hse06_ev": 0.01, "unpaired_electrons": 3}], "unpaired_electrons_tried_in_either_method": [1, 3, 5], "starts": {"HSE06": 4, "r²SCAN": 12}, "largest_force_ev_per_angstrom": 0.024, "relaxed_positions_of_atoms_that_moved_over_0.15_angstrom": {"O80": [7.93, 9.82, 0.89], "O92": [7.06, 7.07, 1.09]}}]}